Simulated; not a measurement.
{"formula": "U3Al2Si3", "space_group": "I4cm", "property": "Bader charges", "method": {"name": "r²SCAN, with Bader's analysis of the density", "program": "our DFT code", "known_error": "In our tests on over 100 crystals, our DFT code's and VASP's mean charges of an element differed by 0.01 e in the median, and by about 0.3 e at most, in perchlorates, where our DFT code's match a calculation with all the electrons."}, "notes": ["Sites are numbered by element in the order of the structure's list, and are given only where an element's atoms differ by 0.05 e or more.", "A Bader charge is not an oxidation state: in a salt it's usually smaller, and in an alloy it also counts how the atoms share the space.", "Our own script averages the atoms' charges, and gives any maximum of the density on a bond between two like atoms of a non-metal or metalloid to those atoms.", "Electrons between the atoms, as in an electride, count as an atom's unless the density has a maximum there.", "The values leave out spin–orbit coupling.", "The remaining notes are on the crystal's structure and ground state.", "A partly filled 5f shell has several states in r²SCAN, and a calculation can end in one that is up to 0.1 eV per atom above the lowest, with another gap and another ranking of the magnetic orders. In our tests, r²SCAN's volumes for metals with moments on uranium ran from 4% too small to 7% too large.", "DFT can miss strong correlation in the 5f bands of uranium, so the real states at the Fermi level may be quite different.", "r²SCAN can give a metal moments that are too large, or that the real one lacks, and can choose the wrong order."], "caution": "The crystal's structure or ground state is in some doubt; see the notes after the results.", "values": {"mean_charges_e": {"U": 1.19, "Al": 0.72, "Si": -1.67}, "charges_of_unlike_sites_e": {"Si1": -1.22, "Si2": -1.9}, "mean_basin_volumes_Å3": {"U": 22.2, "Al": 13.3, "Si": 24.1}}, "structure": {"cell": {"a": 7.732, "c": 11.087}, "sites": [["U", "4a", 0, 0, 0], ["U", "8c", 0.159, 0.659, 0.224], ["Al", "8c", 0.1363, 0.6363, 0.9193], ["Si", "4a", 0, 0, 0.2519], ["Si", "8c", 0.1508, 0.6508, 0.5345]], "relaxed_in": "r²SCAN", "starting_structure": "a calculated one from the Materials Project"}, "ground_state": {"method": "r²SCAN", "program": "our DFT code", "energy_above_hull_meV_per_atom": 7, "magnetic_order": "antiferromagnetic", "kind_of_order_is_decided_in_this_method": false}, "notes_on_the_results": {"notes": ["The remaining notes are on the crystal's structure and ground state.", "The ground state's moments on uranium are the spins alone, without the orbital moments that spin–orbit coupling brings. The real moments on uranium, and their order, may be quite different, and in many such metals they vanish.", "The magnetic order is undecided, since the lowest states are too close to rank with confidence.", "A distortion to a lower symmetry strains the crystal by up to 0.2% and shifts atoms by up to 0.02 Å, which is averaged out in the structure that is given.", "Spin–orbit coupling takes the ground state's density of states at the Fermi level from 0.62 to 0.79 per eV per atom. So large a change may come from a sharp peak, and is then unreliable."]}, "run_times": {"this_property": ["Our DFT code, r²SCAN single point with Bader charges, with its SCF unconverged (32 atoms, 150 k-points, spin-polarised): 27 min on 16 vCPUs (AMD EPYC).", "Our DFT code, r²SCAN single point with Bader charges (32 atoms, 150 k-points, spin-polarised): 85 min on 32 vCPUs (Intel Xeon).", "Together these used 53 vCPU-hours."]}}